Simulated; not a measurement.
{"formula": "Al2Si4O11", "space_group": "P-1", "property": "point defect", "of": {"defect": "interstitial H"}, "method": {"name": "HSE06 supercell at one k-point, with the atoms held where r²SCAN+rVV10 left them after a search in PBEsol, and corrected for its size", "program": "VASP 6.6.1, with our DFT code for the band gap and the permittivities, and pydefect 0.10.1 for the correction", "known_error": "Hydrogen's levels were 0.09 eV from measured ones on average in eight semiconductors, though in wide gaps it came out deep where a shallow state is also seen."}, "notes": ["Charges from +1 to −1 were calculated, in a supercell of 68 atoms whose images lie 10.4 Å apart. There, at one mean-value k-point, away from Γ, VASP relaxed eleven defect structures with PBEsol, and then, with r²SCAN+rVV10, the best at each charge that the defect held. A relaxation stops, often at its first step in the second functional, once it is predicted to gain under 4 meV more in the first or 8 meV in the second, and that gain is counted. One that runs out of steps may have up to 50 meV left. The size correction (after Kumagai and Oba) uses a static permittivity of 4.1 to 5.8 by axis.", "Only its likeliest places were calculated, so a lower one may have been missed. Only the nearest neighbours are listed, so longer bonds may be left out.", "The remaining notes are on the crystal's structure and ground state.", "The gap in r²SCAN+rVV10 is typically 20 to 30% too narrow, by our tests."], "caution": "Some of these results are doubtful; see the notes after them.", "structure": {"cell": {"a": 5.182, "b": 5.189, "c": 9.364, "alpha": 85.86, "beta": 79.27, "gamma": 61.36}, "sites": [["Al", "2i", 0.1879, 0.1873, -0.0002], ["Si", "2i", 0.2324, 0.5103, 0.7021], ["Si", "2i", 0.4129, 0.137, 0.2993], ["O", "1a", 0, 0, 0], ["O", "2i", 0.0613, 0.2812, 0.3687], ["O", "2i", 0.1163, 0.4895, 0.8749], ["O", "2i", 0.3998, 0.1813, 0.6319], ["O", "2i", 0.461, 0.6432, 0.6755], ["O", "2i", 0.449, 0.0757, 0.1259]], "relaxed_in": "r²SCAN+rVV10", "starting_structure": "a measured one from the Crystallography Open Database"}, "values": {"host_band_gap_eV": 6.12, "stable_charges": [1, -1], "transition_levels": [{"charges": "+1/-1", "above_valence_band_eV": 3.95, "below_conduction_band_eV": 2.17}]}, "ground_state": {"method": "r²SCAN+rVV10", "program": "our DFT code", "energy_above_hull_meV_per_atom": 56, "magnetic_order": "none"}, "notes_on_the_results": {"notes": ["VASP then ran HSE06 on three of the defect's structures and on the perfect cell, with the atoms held. Those are the states that were stable in r²SCAN or might become so, and the hybrid hasn't tested any other charge. The valence-band top is the perfect cell's highest level, moved by r²SCAN's step from its k-point to the true top, and the gap of 6.1 eV is HSE06's by our DFT code.", "As the Fermi level rises through the gap, the defect's charge goes from +1 to −1. (+1/−1) lies 3.95 eV above the valence-band top and 2.17 eV below the conduction-band bottom. It takes more than one electron at once (negative U), and there the charge 0 lies 1.17 eV higher.", "Counting from the valence-band top, the study from r²SCAN+rVV10's energies, in the same gap, has (+1/−1) at 3.81 eV.", "At a charge of +1, it has 1 O at 0.99 Å. At a charge of −1, it has 2 Al at 1.84 Å, and one O atom has moved 1.2 Å away from it.", "HSE06 often makes so wide a gap too narrow, by a few tenths of an eV or, in the widest, by over 2 eV, so levels may lie further from one edge or both than is given, and one just inside the true gap may be missed."]}, "run_times": {"this_property": ["Our DFT code, r²SCAN single point (17 atoms, 60 k-points): 8 s on 4 vCPUs (AMD EPYC).", "Our DFT code, r²SCAN single point (17 atoms, 196 k-points): 7 s on 16 vCPUs (AMD EPYC).", "Our DFT code, r²SCAN single point with band energies, 2 runs (17 atoms): 7 s (60 k-points, bands at 132 k-points) and 7 s (108 k-points, bands at 4 k-points) on 16 vCPUs (AMD EPYC).", "Our DFT code, r²SCAN single point with band energies (17 atoms, 60 k-points, bands at 7 k-points): 7 s on 4 vCPUs (AMD EPYC).", "Our DFT code, HSE06 single point with band energies (17 atoms, 30 k-points, bands at 1 k-point): 54 s on 16 vCPUs (AMD EPYC).", "Our DFT code, r²SCAN DFPT Γ-point phonons, permittivity and Born charges with their ground state (17 atoms, 60 k-points, further k-points of its own for the field's response): 27 s on 16 vCPUs (AMD EPYC).", "pydefect, finite-size charge corrections, 13 runs: 2 to 3 s each on 4 vCPUs, summing to 32 s.", "Its runs, timed or not, include those on the perfect crystal, and the semilocal search for the defect's structures."]}}